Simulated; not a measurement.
{"formula": "Ca3ZnON2", "space_group": "P4/mmm", "property": "infrared spectrum", "method": {"name": "r²SCAN, from the harmonic vibrations at Γ and the Born charges", "program": "dft", "known_error": "In our tests of r²SCAN on 200 measured infrared and Raman lines of 41 crystals, half of the frequencies were within 1.6% and nine in ten within 7%, soft ones worst, but no intensity was compared with a measurement."}, "notes": ["By symmetry, the optical modes are 2A1g + 2Eg, seen in Raman spectra alone; and 4A2u + 4Eu, seen in infrared spectra alone.", "Only a few kinds of bond are examined in naming a mode's motion, so it may also stretch others.", "The lines are at their harmonic, transverse frequencies. Stability away from Γ wasn't calculated. Intensities are areas, averaged over directions and for a mole of the formula as it's written. A relative one has the largest as 100, and is null where symmetry forbids the line. Brackets give the direction of the field that is absorbed. Only the main shares of the kinetic energy are given."], "values": {"infrared_active_lines": 8, "strongest_line_cm-1": 321, "its_intensity_km_per_mol": 1944, "total_intensity_km_per_mol": 5654, "highest_polar_longitudinal_frequency_cm-1": 767, "lines": [{"frequency_cm-1": 131, "symmetry": "Eg", "relative_intensity": null, "raman_active": true, "kinetic_energy": "Ca 73%, N 27%"}, {"frequency_cm-1": 144, "symmetry": "Eu (⊥ c)", "relative_intensity": 6, "raman_active": false, "kinetic_energy": "Zn 52%, Ca 43%"}, {"frequency_cm-1": 198, "symmetry": "Eu (⊥ c)", "relative_intensity": 4, "raman_active": false, "kinetic_energy": "Ca 75%, Zn 15%"}, {"frequency_cm-1": 201, "symmetry": "A2u (∥ c)", "relative_intensity": 23, "raman_active": false, "kinetic_energy": "Ca 47%, Zn 37%"}, {"frequency_cm-1": 222, "symmetry": "Eu (⊥ c)", "relative_intensity": 42, "raman_active": false, "kinetic_energy": "O 83%, Ca 15%"}, {"frequency_cm-1": 272, "symmetry": "A1g", "relative_intensity": null, "raman_active": true, "kinetic_energy": "Ca 98%"}, {"frequency_cm-1": 285, "symmetry": "A2u (∥ c)", "relative_intensity": 0, "raman_active": false, "kinetic_energy": "Ca 91%"}, {"frequency_cm-1": 287, "symmetry": "Eg", "relative_intensity": null, "raman_active": true, "kinetic_energy": "N 73%, Ca 27%", "motion": "turns ZnN₂ groups"}, {"frequency_cm-1": 321, "symmetry": "Eu (⊥ c)", "relative_intensity": 100, "raman_active": false, "kinetic_energy": "N 83%", "motion": "bends ZnN₂ groups"}, {"frequency_cm-1": 445, "symmetry": "A2u (∥ c)", "relative_intensity": 76, "raman_active": false, "kinetic_energy": "O 86%"}, {"frequency_cm-1": 685, "symmetry": "A1g", "relative_intensity": null, "raman_active": true, "kinetic_energy": "N 98%", "motion": "stretches Zn–N symmetrically"}, {"frequency_cm-1": 698, "symmetry": "A2u (∥ c)", "relative_intensity": 40, "raman_active": false, "kinetic_energy": "N 71%, Zn 25%", "motion": "stretches Zn–N antisymmetrically"}]}, "structure": {"cell": {"a": 3.526, "c": 8.598}, "sites": [["Ca", "1a", 0, 0, 0], ["Ca", "2h", 0.5, 0.5, 0.266], ["Zn", "1b", 0, 0, 0.5], ["O", "1c", 0.5, 0.5, 0], ["N", "2g", 0, 0, 0.2879]], "relaxed_in": "r²SCAN", "starting_structure": "a calculated one from the Alexandria database"}, "ground_state": {"method": "r²SCAN", "program": "dft", "energy_above_hull_meV_per_atom": 11, "magnetic_order": "none"}, "notes_on_the_results": {"notes": ["The Born charges, as means over directions and each element's atoms, are 2.43 for Ca, 0.59 for Zn, −2.63 for O and −2.63 for N. A line's dipole needn't follow from the mean Born charges, since their principal values run from 2.05 to 3.82 for Ca, from −0.01 to 1.80 for Zn and from −3.44 to −2.23 for O.", "The remaining notes are on the crystal's structure and ground state.", "At its size, the gap in r²SCAN is typically 20 to 40% too narrow, by our tests, and can be under half the real one."]}, "run_times": {"this_property": ["r²SCAN DFPT Γ-point phonons, permittivity and Born charges with their ground state (7 atoms, 128 k-points, further k-points of its own for the field's response): 33 s on 4 vCPUs (Intel Xeon)."]}}